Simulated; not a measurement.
{"formula": "Y5Zn2Te", "space_group": "I4/mcm", "property": "Bader charges", "method": {"name": "r²SCAN, with Bader's analysis of an all-electron density by linearised augmented plane waves (LAPW), on the structure that was relaxed by PAW", "program": "The DFT code, after a first analysis in the DFT code", "known_error": "LAPW is used since a first analysis by PAW showed a very flat density between the atoms. There a small change of the density can create, remove or multiply the electrons outside the atoms, and the DFT code warns that even a small error or strain can change an atom's charge by over 1 e. We give no figure for LAPW's own error, and these values are for one functional, one volume and one k-mesh, and for its default basis. A larger basis can still change or remove a faint maximum."}, "notes": ["Sites are numbered by element in the order of the structure's list, and are given only where an element's atoms differ by 0.05 e or more.", "A Bader charge is not an oxidation state: in a salt it's usually smaller, and in an alloy it also counts how the atoms share the space.", "Our own script averages the atoms' charges, and gives any maximum of the density on a bond between two like atoms of a non-metal or metalloid to those atoms.", "Electrons between the atoms, as in an electride, count as an atom's unless the density has a maximum there.", "The values leave out spin–orbit coupling."], "caution": "The crystal's structure or ground state is in some doubt; see the notes after the results.", "values": {"mean_charges_e": {"Y": 1.25, "Zn": -2.11, "Te": -1.81}, "charges_of_unlike_sites_e": {"Y1": 1.39, "Y2": 1.22}, "mean_basin_volumes_Å3": {"Y": 20.5, "Zn": 32.4, "Te": 41.4}, "electrons_outside_the_atoms_per_formula_unit": 0.24}, "structure": {"cell": {"a": 8.165, "c": 12.657}, "sites": [["Y", "4c", 0, 0, 0], ["Y", "16l", 0.154, 0.654, 0.1414], ["Zn", "8h", 0.359, 0.859, 0], ["Te", "4a", 0, 0, 0.25]], "relaxed_in": "r²SCAN", "starting_structure": "a calculated one from the Alexandria database"}, "ground_state": {"method": "r²SCAN", "program": "dft", "energy_above_hull_meV_per_atom": 21, "magnetic_order": "ferromagnetic", "kind_of_order_is_decided_in_this_method": false}, "notes_on_the_results": {"notes": ["The density has maxima away from the nuclei, whose 0.24 electrons per formula unit belong to no atom.", "Those maxima are faint: on the way to a nearby nucleus the density falls by at most 0.73%. The charges of a formula unit's atoms add up to the electrons outside the atoms, and so depend on them too.", "No other run in this record confirms LAPW's figures.", "The LAPW run was spin-polarised, and its cell of 16 atoms ended with an absolute magnetisation of 3.22 μB, for the first analysis's 3.19. Its warning lost_moment compares with the moments that it began with.", "The remaining notes are on the crystal's structure and ground state.", "The magnetic order is undecided, since the lowest states are too close to rank with confidence. DFT often gives a metal weak moments that the real one lacks, so this one's may not be real."]}, "run_times": {"this_property": ["r²SCAN single point with Bader charges (16 atoms, 200 k-points, spin-polarised): 40 s on 16 vCPUs (AMD EPYC).", "r²SCAN all-electron LAPW single point with Bader charges (16 atoms, 200 k-points, spin-polarised): 17 min on 4 vCPUs (Intel Xeon).", "Together these used 81 vCPU-minutes."]}}